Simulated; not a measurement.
{"formula": "Sc4RhGe8", "space_group": "Pmm2", "property": "electric field gradients and quadrupole couplings", "method": {"name": "r²SCAN", "program": "dft", "known_error": "In our tests on 74 crystals, 83 quadrupole couplings of various elements lay typically 10% from the measured ones, and within 25% four times in five, though small ones can be far off."}, "notes": ["The gradients are for atoms at rest. Vzz is the tensor's principal value of largest size. A coupling is the size of eQVzz/h, for the isotope's tabulated quadrupole moment Q (Stone, IAEA, INDC(NDS)-0833, 2021). A site's number counts its element's sites in the structure's order."], "caution": "Some of these results are doubtful; see the notes after them.", "structure": {"cell": {"a": 3.852, "b": 3.928, "c": 15.657}, "sites": [["Sc", "1a", 0, 0, 0], ["Sc", "1b", 0, 0.5, 0.482], ["Sc", "1c", 0.5, 0, 0.2011], ["Sc", "1d", 0.5, 0.5, 0.6911], ["Rh", "1a", 0, 0, 0.777], ["Ge", "1a", 0, 0, 0.3426], ["Ge", "1a", 0, 0, 0.6259], ["Ge", "1b", 0, 0.5, 0.1581], ["Ge", "1b", 0, 0.5, 0.8681], ["Ge", "1c", 0.5, 0, 0.522], ["Ge", "1c", 0.5, 0, 0.8707], ["Ge", "1d", 0.5, 0.5, 0.0512], ["Ge", "1d", 0.5, 0.5, 0.3389]], "relaxed_in": "r²SCAN", "starting_structure": "a guess, made by putting other elements into a known structure and scaling its cell"}, "values": {"sites": {"Sc1": {"Vzz_1e21_V_per_m2": 1.33, "asymmetry": 0.79, "Vzz_axis": "along c", "isotope": "45Sc", "quadrupole_coupling_size_MHz": 7.06, "highest_NQR_line_MHz": 1.41}, "Sc2": {"Vzz_1e21_V_per_m2": 0.57, "asymmetry": 0.78, "Vzz_axis": "along b", "isotope": "45Sc", "quadrupole_coupling_size_MHz": 3.05, "highest_NQR_line_MHz": 0.612}, "Sc3": {"Vzz_1e21_V_per_m2": -0.44, "asymmetry": 0.39, "Vzz_axis": "along a", "isotope": "45Sc", "quadrupole_coupling_size_MHz": 2.36, "highest_NQR_line_MHz": 0.498}, "Sc4": {"Vzz_1e21_V_per_m2": 2.09, "asymmetry": 0.19, "Vzz_axis": "along c", "isotope": "45Sc", "quadrupole_coupling_size_MHz": 11.1, "highest_NQR_line_MHz": 2.38}, "Rh": {"Vzz_1e21_V_per_m2": null}, "Ge1": {"Vzz_1e21_V_per_m2": -9.7, "asymmetry": 0.05, "isotope": "73Ge", "quadrupole_coupling_size_MHz": 46.0, "highest_NQR_line_MHz": 7.66}, "Ge2": {"Vzz_1e21_V_per_m2": 3.78, "asymmetry": 0.19, "isotope": "73Ge", "quadrupole_coupling_size_MHz": 17.9, "highest_NQR_line_MHz": 2.98}, "Ge3": {"Vzz_1e21_V_per_m2": 11.9, "asymmetry": 0.68, "isotope": "73Ge", "quadrupole_coupling_size_MHz": 56.3, "highest_NQR_line_MHz": 9.02}, "Ge4": {"Vzz_1e21_V_per_m2": 12.6, "asymmetry": 0.52, "isotope": "73Ge", "quadrupole_coupling_size_MHz": 59.9, "highest_NQR_line_MHz": 9.77}, "Ge5": {"Vzz_1e21_V_per_m2": -10.5, "asymmetry": 0.82, "isotope": "73Ge", "quadrupole_coupling_size_MHz": 49.5, "highest_NQR_line_MHz": 7.79}, "Ge6": {"Vzz_1e21_V_per_m2": 14.4, "asymmetry": 0.39, "isotope": "73Ge", "quadrupole_coupling_size_MHz": 68.2, "highest_NQR_line_MHz": 11.2}, "Ge7": {"Vzz_1e21_V_per_m2": 10.2, "asymmetry": 0.72, "isotope": "73Ge", "quadrupole_coupling_size_MHz": 48.3, "highest_NQR_line_MHz": 7.71}, "Ge8": {"Vzz_1e21_V_per_m2": -11.7, "asymmetry": 0.04, "isotope": "73Ge", "quadrupole_coupling_size_MHz": 55.5, "highest_NQR_line_MHz": 9.24}}}, "ground_state": {"method": "r²SCAN", "program": "dft", "energy_above_hull_meV_per_atom": 85, "magnetic_order": "none"}, "notes_on_the_results": {"notes": ["In 10²¹ V/m², Vzz comes out as +0.6 (asymmetry 0.03) at Rh. That isn't given as a value, since it changes much with the k-points.", "At Ge1, Ge2, Ge3, Ge4, Ge5, Ge6, Ge7 and Ge8, a coarser mesh of k-points may change the gradient by up to a quarter, or by 0.04 × 10²¹ V/m² where it is small.", "Where the asymmetry is near 1, Vzz's sign and axis say little."]}, "run_times": {"this_property": ["r²SCAN single point with electric field gradients, 2 runs (13 atoms): 19 s (792 k-points) and 24 s (392 k-points) on 16 vCPUs."]}}